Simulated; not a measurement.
{"formula": "TiNiIrAl", "space_group": "F-43m", "property": "Bader charges", "method": {"name": "r²SCAN, with Bader's analysis of the density", "program": "our DFT code", "known_error": "In our tests on over 100 crystals, our DFT code's and VASP's mean charges of an element differed by 0.01 e in the median, and by about 0.3 e at most, in perchlorates, where our DFT code's match a calculation with all the electrons."}, "notes": ["A Bader charge is not an oxidation state: in a salt it's usually smaller, and in an alloy it also counts how the atoms share the space.", "Our own script averages the atoms' charges, and gives any maximum of the density on a bond between two like atoms of a non-metal or metalloid to those atoms.", "The values leave out spin–orbit coupling.", "The remaining notes are on the crystal's structure and ground state.", "r²SCAN can choose the wrong magnetic order, or give one to a crystal that really has none."], "caution": "The crystal's structure or ground state is in some doubt; see the notes after the results.", "values": {"mean_charges_e": {"Ti": 1.51, "Ni": -0.63, "Ir": -2.85, "Al": 1.96}, "mean_basin_volumes_Å3": {"Ti": 8.9, "Ni": 14.0, "Ir": 25.6, "Al": 5.6}}, "structure": {"cell": {"a": 6.001}, "sites": [["Ti", "4a", 0, 0, 0], ["Ni", "4c", 0.25, 0.25, 0.25], ["Ir", "4d", 0.75, 0.75, 0.75], ["Al", "4b", 0.5, 0.5, 0.5]], "relaxed_in": "r²SCAN", "starting_structure": "a calculated one from the Open Quantum Materials Database"}, "ground_state": {"method": "r²SCAN", "program": "our DFT code", "energy_above_hull_meV_per_atom": 0, "magnetic_order": "antiferromagnetic"}, "notes_on_the_results": {"notes": ["The remaining notes are on the crystal's structure and ground state.", "Calculated moments can open a gap as narrow as this crystal's in one that is really a metal, as r²SCAN's do in TaSe₂, though a real gap may also be wider."]}, "run_times": {"this_property": ["Our DFT code, r²SCAN single point with Bader charges (8 atoms, 392 k-points, spin-polarised): 43 s on 4 vCPUs (AMD EPYC)."]}}